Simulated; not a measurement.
{"formula": "CaAu2Ga2", "space_group": "P4/nmm", "property": "relaxed structure and formation energy", "method": {"name": "r²SCAN", "program": "our DFT code", "known_error": "On alloys and other crystals with few anions or none in our tests, it missed measured formation enthalpies by 0.05 eV per atom and volumes by 1.5% on average. Its competing phases and elements may have used any of our builds. Put on one zero, their energies agreed within 0.13 meV per atom in nine of ten, but about one magnetic run in fifty ended in another state."}, "notes": ["A learned potential took the relaxation's first steps, and DFT finished it. No distortion of lower symmetry was looked for, except any that an order of spins or orbitals brings, so the crystal may be unstable against one.", "The values with spin–orbit coupling rest on a further run, with no atom moved. All the others leave it out. In our tests on six compounds, our DFT code and VASP differed by 0.01 eV per atom on average in the coupling's effect on the formation energy.", "The hull is built from a list of measured and predicted phases of these elements, in the same method. Most of those were relaxed by a learned potential and then loosely by DFT, which in a few left the potential's cell as it was.", "In our tests the cohesive energies of 22 transition metals missed by 0.4 eV per atom on average, and a compound carries its elements' errors in proportion.", "The states at the Fermi level are averaged over about 0.1 eV.", "A label such as Au1 counts that element's sites, in the structure's order.", "The formation energy is relative to fcc Ca, fcc Au and α-Ga.", "Our list of phases has no other structure of this formula, so none was compared."], "values": {"formation_energy_eV_per_atom": -0.605, "energy_above_hull_meV_per_atom": 0, "cohesive_energy_eV_per_atom": 3.53, "band_gap_eV": 0.0, "states_at_fermi_level_per_eV_per_atom": 0.36, "unenhanced_sommerfeld_coefficient_mJ_per_K2_per_mol_of_atoms": 0.86, "density_g_per_cm3": 9.4, "volume_Å3_per_atom": 20.26, "magnetic_order": "none", "formation_energy_with_spin_orbit_eV_per_atom": -0.626, "band_gap_with_spin_orbit_eV": 0.0, "states_at_fermi_level_with_spin_orbit_per_eV_per_atom": 0.37, "dimensions_of_bonding": 3, "is_polar": false, "nearest_neighbours_Å": {"Au–Ga": 2.51, "Ca–Au": 3.32}, "neighbours": {"Ca": "8 Au (4 at 3.32 and 4 at 3.44 Å) and 8 Ga (4 at 3.33 and 4 at 3.44 Å)", "Au1": "4 Ga at 2.59 Å, 4 Au at 3.08 Å and 4 Ca at 3.44 Å [distorted cuboctahedron]", "Au2": "5 Ga (1 at 2.51 and 4 at 2.61 Å) and 4 Ca at 3.32 Å", "Ga1": "4 Au at 2.61 Å, 4 Ga at 3.08 Å and 4 Ca at 3.44 Å [distorted cuboctahedron]", "Ga2": "5 Au (1 at 2.51 and 4 at 2.59 Å) and 4 Ca at 3.33 Å"}, "lowest_mixture_of_other_formulas": [{"formula": "Ca2Au3Ga5", "space_group": "Ibam", "share_of_atoms": 0.667, "formation_energy_eV_per_atom": -0.584, "structure_is_from": "Alexandria"}, {"formula": "CaAu3Ga", "space_group": "Pa-3", "share_of_atoms": 0.333, "formation_energy_eV_per_atom": -0.614, "structure_is_from": "the Materials Project"}], "energy_above_that_mixture_meV_per_atom": -11}, "structure": {"origin_choice": 2, "cell": {"a": 4.36, "c": 10.658}, "sites": [["Ca", "2c", 0.25, 0.25, 0.2498], ["Au", "2a", 0.75, 0.25, 0], ["Au", "2c", 0.25, 0.25, 0.6341], ["Ga", "2b", 0.75, 0.25, 0.5], ["Ga", "2c", 0.25, 0.25, 0.8694]], "relaxed_in": "r²SCAN", "before_relaxation": {"source": "a calculated one from the Alexandria database", "space_group": "P4/nmm", "origin_choice": 2, "cell": {"a": 4.403, "c": 10.844}, "sites": [["Ca", "2c", 0.25, 0.25, 0.2497], ["Au", "2a", 0.75, 0.25, 0], ["Au", "2c", 0.25, 0.25, 0.6366], ["Ga", "2b", 0.75, 0.25, 0.5], ["Ga", "2c", 0.25, 0.25, 0.8697]]}}, "notes_on_the_results": {"notes": ["The relaxed crystal is itself among the listed phases, one built by analogy with a form of SrAu₂Ga₂.", "No lower state came from starting with parallel spins."]}, "run_times": {"relaxation_and_ground_state": ["The learned potential PET-MAD, first guess at the structure, which DFT may not use (10 atoms): 14 s on 4 vCPUs (AMD EPYC).", "Our DFT code, r²SCAN single point, 5 runs (10 atoms): from 9 s (192 k-points, light settings) to 24 s (432 k-points) on 4 vCPUs (AMD EPYC), summing to 84 s.", "Our DFT code, r²SCAN relaxation, 2 runs (10 atoms): 11 s (196 k-points, 6 steps) and 11 s (432 k-points, 4 steps) on 16 vCPUs (AMD EPYC).", "Our DFT code, r²SCAN single point with band energies (10 atoms, 256 k-points, bands at 121 k-points): 14 s on 16 vCPUs (AMD EPYC).", "Our DFT code, r²SCAN single point with density of states (10 atoms, 147 k-points, 1,176-point k-mesh for the density of states): 12 s on 16 vCPUs (AMD EPYC).", "Our DFT code, r²SCAN+SOC single point with density of states (10 atoms, 147 k-points, 1,176-point k-mesh for the density of states): 28 s on 16 vCPUs (AMD EPYC).", "Together these used 27 vCPU-minutes."]}}